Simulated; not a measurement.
{"formula": "BaTiO3", "space_group": "C222_1", "property": "point defect", "of": {"defect": "La on Ba's site", "site": ["Ba", "4b", 0, 0.0009, 0.25]}, "method": {"name": "r²SCAN supercell at one k-point, searched from several starting structures in PBEsol, relaxed in VASP, given its energies by single points in our DFT code, corrected for its size, and set against HSE06's band edges", "program": "VASP 6.6.1 for the supercells' structures, with our DFT code for their energies, our DFT code for the band edges and the permittivity, and pydefect 0.10.1 for the correction", "known_error": "Twenty donors' levels were 0.15 eV from measured ones on average, but the seven deeper than 0.1 eV were 0.4 off and the worst 1.4; formation energies were 0.5 eV off for Schottky and Frenkel pairs, nearly all in halides, and a like calculation of neutral oxygen vacancies was 0.8 eV off. All those tests but the oxygen vacancies' had VASP's energies for the supercells, and not our DFT code's. The cells weren't relaxed again in our DFT code, which would usually change the energies only slightly."}, "notes": ["Only the nearest neighbours are listed, so longer bonds may be left out. In such a compound of Ti, HSE06's gap may be too wide as well as too narrow, and the levels' depths err with it. The edges' error also passes into the formation energies of charged states, and of those with a shallow or localised carrier.", "The remaining notes are on the crystal's structure and ground state.", "The crystal lies 6 meV per atom above another structure of this formula, a measured one (COD 9016624) in space group R3m.", "A real form can lie above another if it is made at high pressure or temperature. DFT can also misrank two forms, as r²SCAN puts rutile above anatase, and hcp Co above bcc.", "The gap in r²SCAN is typically 20 to 30% too narrow, by our tests."], "caution": "Some of these results are doubtful; see the notes after them.", "structure": {"cell": {"a": 5.764, "b": 9.914, "c": 13.987}, "sites": [["Ba", "4b", 0, 0.0009, 0.25], ["Ba", "8c", 0.0146, 0.3343, 0.0966], ["Ti", "4a", 0.0271, 0, 0], ["Ti", "8c", 0.0237, 0.3314, 0.8461], ["O", "4b", 0, 0.5208, 0.25], ["O", "8c", 0.0004, 0.1644, 0.9196], ["O", "8c", 0.2244, 0.2557, 0.7532], ["O", "8c", 0.2473, 0.0822, 0.0806], ["O", "8c", 0.2489, 0.0844, 0.4191]], "relaxed_in": "r²SCAN", "starting_structure": "a calculated one from the Materials Project"}, "values": {"host_band_gap_eV": 3.6, "stable_charges": [1, 0], "further_charges_may_be_stable": true, "transition_levels": [{"charges": "+1/0", "above_valence_band_eV": null, "below_conduction_band_eV": null}], "formation_energy_with_fermi_level_at_valence_band_top_eV": {"+1": -2.87, "0": null}, "formation_energy_with_fermi_level_in_mid_gap_eV": -1.07, "growth_for_these_energies": {"favours_the_defect": "most", "chemical_potentials_from_elements_at_0_K_eV": {"La": -1.85, "Ba": -0.64}, "in_equilibrium_with": ["solid Ba₄LaTi₅O₁₅ (structure by analogy)"]}}, "ground_state": {"method": "r²SCAN", "program": "our DFT code", "energy_above_hull_meV_per_atom": 6, "magnetic_order": "none"}, "notes_on_the_results": {"notes": ["Charges from +1 to −1 were calculated, in a supercell of 90 atoms whose images lie 9.9 Å apart. There, at one mean-value k-point, away from Γ, VASP relaxed eleven defect structures with PBEsol, and then, with r²SCAN, the best at each charge that the defect held. A relaxation stops, often at its first step in the second functional, once it is predicted to gain under 4 meV more in the first or 8 meV in the second, and that gain is counted. One that runs out of steps may have up to 50 meV left. The size correction (after Kumagai and Oba) uses a static permittivity taken as 29 to over 200 by axis. In our DFT code's perturbation theory with r²SCAN a polar vibration is too near zero in frequency to fix the permittivity, and that vibration is taken as real and very soft. Of two sites it is on the one that is lowest at a charge of +1, by 0.04 eV in PBEsol. Its other charges were started only there, and on another site its levels may differ.", "Aligned by the mean electrostatic potential, HSE06's valence-band top lies 0.72 eV below r²SCAN's, and its conduction-band bottom 0.42 eV above r²SCAN's, whose gap is 2.47 eV with the supercell's settings. Unless it is said below, a deep level stays put while those edges move, so its depth changes by that edge's shift.", "The formation energies and levels are from single points in our DFT code with r²SCAN, at the same k-point, on the structures that VASP relaxed: the perfect cell's and the defect's at a charge of +1. The elements' energies are our DFT code's too, as the chemical potentials are. The structures, the spins, the orbitals that decide which states count, the trapped electron's binding and the band masses are VASP's. So are r²SCAN's own gap and band edges above.", "The level (+1/0) isn't settled: at a charge of 0, the search for a trapped electron found only one that has at most a quarter of its orbital on any one atom, and whose depth this method can't give. It isn't known whether the defect can turn negative.", "At a charge of +1, it has 12 O at 2.73 to 2.82 Å and 2 Ti at 3.50 Å, where Ba had 12 O at 2.85 to 2.89 Å and 2 Ti at 3.48 Å.", "Where La has a partly filled d or f shell, its levels are less sure, since r²SCAN misplaces such a shell. At a charge of −1 the extra electrons spread widely from each of the search's usual starting structures that settled in PBEsol, whose conduction band lies too low. So four distorted starting structures were relaxed again at a k-point where that band lies 0.19 eV higher. None gave a settled structure with those electrons localised in the gap. A DX centre isn't ruled out.", "These further numbers aren't settled. At a charge of 0 the search for a trapped electron found one that is bound by 0.08 eV, but only 19% of it lies on its leading atom. The distortion that traps the electron costs 0.28 eV, so that its light would peak at 3.25 eV.", "These numbers aren't settled, and are only for information. With the Fermi level at the valence-band top, the formation energy came out at 0.73 eV or less at a charge of 0. A bound isn't a run's energy, but that of the next charge with a weakly bound carrier added.", "O₂ is taken as no richer than at 1000 K and 1 bar, and all else is at 0 K. With the Fermi level less than 2.87 eV above the valence-band top its energy is below zero, so it would form until it had pushed the Fermi level back."]}, "run_times": {"this_property": ["Our DFT code, r²SCAN single point (30 atoms, 24 k-points): 22 s on 4 vCPUs (AMD EPYC).", "Our DFT code, HSE06 single point (30 atoms, 32 k-points): 3.1 min on 16 vCPUs (AMD EPYC).", "Our DFT code, r²SCAN single point with band energies (30 atoms, 75 k-points, bands at 4 k-points): 14 s on 16 vCPUs (AMD EPYC).", "Our DFT code, r²SCAN DFPT Γ-point phonons, permittivity and Born charges with their ground state (30 atoms, 48 k-points, further k-points of its own for the field's response): 2.5 min on 16 vCPUs (AMD EPYC).", "Our DFT code, r²SCAN DFPT Γ-point phonons with their ground state (30 atoms, 192 k-points): 8.7 min on 16 vCPUs (AMD EPYC).", "pydefect, finite-size charge corrections, 19 runs: 2 to 5 s each on 4 vCPUs (Intel Xeon), summing to 60 s.", "Our DFT code, r²SCAN single point, 2 runs (90 atoms, 1 k-point): 37 s and 75 s (charged cell) on 4 vCPUs (Intel Xeon).", "Its runs, timed or not, include those on the perfect crystal, and any on an element, but not those behind its hull of competing phases."]}}